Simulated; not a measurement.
{"formula": "AlNbO4", "space_group": "C2/m", "property": "core-level shift in X-ray photoemission", "of": {"line": "O 1s", "reference": "IrO₂, in space group 136"}, "method": {"name": "r²SCAN without spin–orbit coupling, with a core electron taken out of one atom in a supercell of 72 atoms, and the valence electrons relaxed (ΔSCF). Our own script subtracts the reference crystal's result", "program": "VASP 6.6.1, with our DFT code and pydefect 0.10.1 for a charged supercell's images", "known_error": "In our tests on 16 lines of oxides with a gap, 11 shifts were 0.4 to 1.5 eV above the measured ones, by 1.1 on average, and the others, which were Ti's and those of the narrow-gap Bi₂O₂Se, were up to 0.8 below them."}, "notes": ["The hole leaves the supercell charged. The screening part includes a correction of +0.55 eV for its periodic images, with the electrons' permittivity of 3.6 to 4.1 that our DFT code gives in r²SCAN.", "Counted from the valence band's top, as the known error's measurements of such crystals are too, a shift tells as much of that top as of the atom's charge. Counted from the Fermi level, as most spectra are, the line would lie higher by up to that top's real distance from the conduction band. The top is r²SCAN's, whose error differs between kinds of state, so a small shift between two crystals with unlike tops may be the functional's.", "The sites of O are numbered as the structure lists them, and a value without a site is the mean over its atoms.", "A positive shift is a higher binding energy than the reference's. The initial-state part is from the level's depth in the ground state, and the screening part is positive where the hole is screened less well than in the reference. Satellites, vibrations and surfaces are left out.", "The level's depth is from the crystal's own cell, and the screening part from two runs of the supercell with the same settings, with the hole and without. There the hole's atom is a species of its own, and the others may have softer PAW files.", "The reference was calculated at its measured structure.", "The remaining notes are on the crystal's structure and ground state.", "In a wide-gap oxide of Ti, V, Nb, Ta, Mo or W, the gap in r²SCAN is typically 0 to 15% below the measured edge of absorption, by our tests."], "structure": {"cell": {"a": 12.135, "b": 3.766, "c": 6.482, "beta": 107.77}, "sites": [["Al", "4i", 0.2021, 0, 0.3235], ["Nb", "4i", 0.1047, 0, 0.7369], ["O", "4i", 0.0572, 0, 0.3624], ["O", "4i", 0.1409, 0, 0.0265], ["O", "4i", 0.2631, 0, 0.6418], ["O", "4i", 0.3575, 0, 0.2964]], "relaxed_in": "r²SCAN", "starting_structure": "a calculated one from the Materials Project"}, "values": {"binding_energy_from_the_valence_band_top_eV": 528.05, "binding_energy_shift_eV": -1.95, "initial_state_part_eV": -3.74, "screening_part_eV": 1.79, "binding_energy_from_the_valence_band_top_by_site_eV": {"O1": 528.08, "O2": 527.88, "O3": 527.99, "O4": 528.24}, "binding_energy_shift_by_site_eV": {"O1": -1.92, "O2": -2.12, "O3": -2.01, "O4": -1.76}, "initial_state_part_by_site_eV": {"O1": -3.64, "O2": -3.73, "O3": -4.09, "O4": -3.51}, "screening_part_by_site_eV": {"O1": 1.71, "O2": 1.61, "O3": 2.08, "O4": 1.75}, "counted_from": "the valence band's top", "reference_counted_from": "the Fermi level"}, "ground_state": {"method": "r²SCAN", "program": "our DFT code", "energy_above_hull_meV_per_atom": 0, "magnetic_order": "none"}, "run_times": {"this_property": ["Our DFT code, r²SCAN DFPT permittivity and Born charges with their ground state (12 atoms, 72 k-points, further k-points of its own for the field's response): 8 s on 16 vCPUs (AMD EPYC).", "pydefect, image-charge correction: 2 s on 4 vCPUs (Intel Xeon).", "Its runs, timed or not, include those on its reference."]}}